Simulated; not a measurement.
{"formula": "NaBa2ReO6", "space_group": "Fm-3m", "property": "elastic stiffness", "method": {"name": "r²SCAN, from the stresses under strains of about 1% with the atoms relaxed, at 0 K", "program": "dft", "known_error": "In our tests of r²SCAN on semiconductors and insulators without moments, the bulk modulus was typically 6% from the measured one (167 crystals), and the shear modulus 4%, mostly too high (57)."}, "notes": ["The constants are the independent ones, in Voigt's notation.", "The first three moduli are a polycrystal's, as Hill's means of Reuss's and Voigt's bounds, and they give the sound speeds and the Debye temperature. The hydrostatic bulk modulus is a single crystal's, in the limit of zero pressure. The minimum conductivity is Cahill's estimate of what vibrations alone would carry in the same solid fully disordered, at high temperature, and isn't the crystal's.", "An elastically stable crystal can still have unstable vibrations.", "The values leave out spin–orbit coupling.", "The remaining notes are on the crystal's structure and ground state.", "The gap in r²SCAN is typically 20 to 30% too narrow, by our tests."], "structure": {"cell": {"a": 8.296}, "sites": [["Na", "4a", 0, 0, 0], ["Ba", "8c", 0.25, 0.25, 0.25], ["Re", "4b", 0.5, 0.5, 0.5], ["O", "24e", 0.274, 0, 0]], "relaxed_in": "r²SCAN", "starting_structure": "a measured one from the Crystallography Open Database"}, "values": {"bulk_modulus_GPa": 93.8, "shear_modulus_GPa": 53.5, "young_modulus_GPa": 135, "poisson_ratio": 0.26, "elastically_stable": true, "elastic_constants_GPa": {"C11": 171, "C12": 55.3, "C44": 50.8}, "density_g_per_cm3": 6.74, "hydrostatic_bulk_modulus_GPa": 93.8, "bulk_modulus_bounds_GPa": [93.8, 93.8], "shear_modulus_bounds_GPa": [53.4, 53.6], "universal_anisotropy_index": 0.02, "bulk_over_shear_modulus": 1.75, "young_moduli_along_x_y_z_GPa": [144, 144, 144], "linear_compressibilities_along_x_y_z_per_TPa": [3.55, 3.55, 3.55], "longitudinal_sound_speed_km_per_s": 4.95, "transverse_sound_speed_km_per_s": 2.82, "mean_sound_speed_km_per_s": 3.13, "debye_temperature_K": 384, "minimum_lattice_thermal_conductivity_W_per_m_K": 1.0}, "ground_state": {"method": "r²SCAN", "program": "dft", "energy_above_hull_meV_per_atom": 0, "magnetic_order": "none"}, "run_times": {"this_property": ["r²SCAN relaxation in a fixed cell for the elastic constants, 2 runs (10 atoms, 5×5×5 k-mesh, 4 steps): 19 to 20 s each on 4 vCPUs (AMD EPYC)."]}}